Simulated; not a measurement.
{"formula": "PuMg3Rh4", "space_group": "P4/mmm", "property": "vacancy", "of": {"defect": "Pu vacancy", "charge": 0}, "method": {"name": "r²SCAN supercell, relaxed in a fixed cell", "program": "dft", "known_error": "In 25 pure metals the vacancy's energy was 0.3 eV from the measured one on average and up to 1.1 eV off; no alloy or metallic compound was checked, and of magnetic compounds only two oxides, whose O vacancies were 0.3 and 0.9 eV too high."}, "notes": ["The values leave out spin–orbit coupling.", "The remaining notes are on the crystal's structure and ground state.", "A partly filled 5f shell has several states in r²SCAN, and a calculation can end in one that is up to 0.1 eV per atom above the lowest, with another gap and another ranking of the magnetic orders. In our tests, r²SCAN's volumes for metals with moments on plutonium ran from 6% too small to 10% too large.", "The ground state's moments on plutonium are the spins alone, without the orbital moments that spin–orbit coupling brings. The real moments on plutonium, and their order, may be quite different, and in many such metals they vanish.", "DFT can miss strong correlation in the 5f bands of plutonium, so the real states at the Fermi level may be quite different.", "r²SCAN can give a metal moments that are too large, or that the real one lacks, and can choose the wrong order."], "caution": "Some of these results are doubtful; see the notes after them.", "structure": {"cell": {"a": 4.487, "c": 6.386}, "sites": [["Pu", "1a", 0, 0, 0], ["Mg", "1b", 0, 0, 0.5], ["Mg", "1c", 0.5, 0.5, 0], ["Mg", "1d", 0.5, 0.5, 0.5], ["Rh", "4i", 0, 0.5, 0.255]], "relaxed_in": "r²SCAN", "starting_structure": "a calculated one from the Alexandria database"}, "values": {"formation_energy_with_its_atom_put_in_its_element_eV": null, "element_as": null, "change_of_net_moment_muB": null}, "ground_state": {"method": "r²SCAN", "program": "dft", "energy_above_hull_meV_per_atom": 11, "magnetic_order": "ferromagnetic", "kind_of_order_is_decided_in_this_method": false}, "notes_on_the_results": {"notes": ["Another defect let the crystal relax to a form that is 3 meV per atom lower, so the crystal may be unstable, though in a metal so small a gain may come from the sampling of k-points.", "Its energy isn't settled. The relaxation of its likeliest form didn't finish, and that may lie lower than the rest. With the atom put back, the supercell doesn't return to the crystal's state, but stays 0.26 eV above it. In a supercell of 64 atoms that repeats every 11.0 Å, the calculation gave 1.73 eV for the vacancy, against distorted δ-Pu (space group I4/mmm, not its usual form, antiferromagnetic in r²SCAN, unlike the real metal). The cell's net moment changed by −5.25 μB. A lone vacancy's energy in this crystal may be very different, so nothing here counts as a value. A learned potential (PET-OMat) gave DFT its first guess.", "The remaining notes are on the crystal's structure and ground state.", "The crystal lies 11 meV per atom above another structure of this formula, one built by analogy with a form of Mg₃Rh₄Bi, in space group R-3m.", "The magnetic order is undecided, since the lowest states are too close to rank with confidence."]}, "run_times": {"this_property": ["The learned potential PET-OMat, relaxations of a supercell with a vacancy (63 atoms, 1 defect position): 43 s on 16 vCPUs (AMD EPYC).", "r²SCAN relaxation in a fixed cell, with its SCF unconverged (63 atoms, 3×3×3 k-mesh, spin-polarised): 61 min on 16 vCPUs (Intel Xeon).", "r²SCAN relaxation in a fixed cell, unfinished (63 atoms, 3×3×3 k-mesh, spin-polarised): 5.0 h on 32 vCPUs (Intel Xeon).", "r²SCAN relaxation in a fixed cell, 2 runs (3×3×3 k-mesh, spin-polarised): 13 min (64 atoms, 4 steps) and 15 min (63 atoms, 5 steps) on 16 vCPUs.", "r²SCAN single point, 3 runs (spin-polarised): from 94 s (8 atoms, 1,536 k-points) to 17 min (63 atoms, 192 k-points) on 16 vCPUs, summing to 21 min.", "r²SCAN single point (8 atoms, 216 k-points, spin-polarised): 68 s on 4 vCPUs (Intel Xeon).", "Together these used 190 vCPU-hours.", "Its runs, timed or not, include those on the perfect crystal, but not any shared ones behind its element's energy."]}}